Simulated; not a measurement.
{"formula": "Y2Te3", "space_group": "Fddd", "property": "spin–orbit splittings at the band edges", "method": {"name": "r²SCAN with spin–orbit coupling", "program": "dft", "known_error": "In our tests on 11 semiconductors with no atom heavier than tellurium, r²SCAN's split-off energies were typically 5% under the measured ones (in Carrier and Wei, arXiv:cond-mat/0403409), while its gaps are usually too narrow, and its spin splittings have had only one test against measurement (Sakano et al., arXiv:1205.3005)."}, "notes": ["The bands, and so the gap, were made self-consistent with spin–orbit coupling, with no atom moved.", "The crystal has an inversion, which with time reversal keeps every level twofold, so no band's spins are split.", "Coordinates of k are in the reciprocal axes of the conventional cell.", "The remaining notes are on the crystal's structure and ground state.", "Without spin–orbit coupling, a narrow gap in r²SCAN+rVV10 of a compound of Sb, Te, Hg or Tl can be too wide as well as too narrow.", "With spin–orbit coupling a gap in r²SCAN+rVV10 is usually too narrow, so it needn't be nearer the real one than the gap without."], "caution": "The crystal's structure or ground state is in some doubt; see the notes after the results.", "structure": {"origin_choice": 2, "cell": {"a": 8.683, "b": 12.256, "c": 26.016}, "sites": [["Y", "16g", 0.125, 0.125, 0.042], ["Y", "16g", 0.125, 0.125, 0.3755], ["Te", "16e", 0.3774, 0.125, 0.125], ["Te", "32h", 0.1242, 0.3757, 0.2081]], "relaxed_in": "r²SCAN+rVV10", "starting_structure": "a calculated one from the Materials Project"}, "values": {"r²SCAN_gap_without_the_coupling_eV": 0.89, "r²SCAN_gap_with_the_coupling_eV": 0.6, "valence_top_at": "Γ", "conduction_bottom_at": "zone-boundary point k = (0, 1, 0)", "valence_spin_splitting_meV": 0, "valence_spin_splitting_coefficient_α_eV_Å": 0, "conduction_spin_splitting_meV": 0, "conduction_spin_splitting_coefficient_α_eV_Å": 0}, "ground_state": {"method": "r²SCAN+rVV10", "program": "dft", "energy_above_hull_meV_per_atom": 0, "magnetic_order": "none"}, "notes_on_the_results": {"notes": ["Without the coupling, the valence edge at Γ has three levels within 12 meV. With it, the second pair of levels there lies 5.1 meV lower than the first, and the third 853 meV lower. The closest fit to one threefold level has a split-off energy of 851 meV. That doesn't count as a value, since without the coupling another level lies 645 meV lower, and the coupling here may be strong enough to mingle the two.", "Without the coupling, the conduction edge isn't a threefold level that lies clear of the other bands, so it gets no split-off energy.", "The remaining notes are on the crystal's structure and ground state.", "The ground state's band edges weren't searched for again with spin–orbit coupling, so its gap with that may be too wide."]}, "run_times": {"this_property": ["r²SCAN single point (20 atoms, 15 k-points): 13 s on 4 vCPUs (AMD EPYC).", "r²SCAN single point (20 atoms, 75 k-points): 11 s on 16 vCPUs (AMD EPYC).", "r²SCAN single point with band energies (20 atoms, 32 k-points, bands at 45 k-points): 22 s on 16 vCPUs (AMD EPYC).", "r²SCAN single point with band energies (20 atoms, 32 k-points, bands at 8 k-points): 20 s on 4 vCPUs (AMD EPYC).", "r²SCAN+SOC single point with band energies (20 atoms, 24 k-points, with a search for the band edges over many further k-points): 39 s on 16 vCPUs (AMD EPYC).", "Together these used 21 vCPU-minutes."]}}